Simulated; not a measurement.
{"formula": "RbLiMoO4", "space_group": "Cc", "property": "piezoelectric response", "method": {"name": "r²SCAN, from the Berry phases and stresses of strained cells, the Born charges and the vibrations at Γ, at 0 K", "program": "dft", "known_error": "In our tests of r²SCAN on three crystals like wurtzite, d₃₃ was 2 to 20% from the measured one, and a soft crystal's coefficients, or those whose electrons' and atoms' parts largely cancel, can be much further off."}, "notes": ["The coefficients are the independent ones of one domain, in Voigt's notation, with x along a and y in the plane of a and b. e is for a held strain, and d for a free crystal. Both change sign in the inverted crystal.", "The remaining notes are on the crystal's structure and ground state.", "In a wide-gap oxide of Ti, V, Nb, Ta, Mo or W, the gap in r²SCAN is typically 0 to 15% below the measured edge of absorption, by our tests."], "values": {"largest_longitudinal_e_C_per_m2": 0.34, "largest_longitudinal_d_pC_per_N": 11.6, "largest_shear_d_pC_per_N": 21.7, "size_of_hydrostatic_d_pC_per_N": 3.3, "largest_longitudinal_g_mV_m_per_N": 224, "largest_thickness_coupling_k2_percent": 6.1, "largest_shear_thickness_coupling_k2_percent": 8.7, "largest_clamped_film_e31f_C_per_m2": 0.33, "largest_harvesting_figure_GPa": 2.1, "e_C_per_m2": {"e11": -0.32, "e12": 0.14, "e13": 0.05, "e15": -0.06, "e24": -0.2, "e26": 0.1, "e31": -0.13, "e32": -0.11, "e33": 0.24, "e35": 0.12}, "d_pC_per_N": {"d11": -10.0, "d12": 6.6, "d13": 0.1, "d15": -5.7, "d24": -13.8, "d26": 8.0, "d31": -3.1, "d32": -8.0, "d33": 10.9, "d35": 8.9}, "elastic_constants_GPa": {"C11": 42.5, "C12": 11.5, "C13": 11.9, "C22": 38.3, "C23": 21.7, "C33": 45.2, "C44": 14.9, "C55": 16.4, "C66": 12.3, "C15": -4.5, "C25": -1.0, "C35": -4.8, "C46": 0.2}}, "structure": {"cell": {"a": 9.717, "b": 5.668, "c": 10.034, "beta": 111.07}, "sites": [["Rb", "4a", 0, 0.2187, 0], ["Li", "4a", 0.1194, 0.2407, 0.3708], ["Mo", "4a", 0.2444, 0.2499, 0.7468], ["O", "4a", 0.1152, 0.0594, 0.7783], ["O", "4a", 0.2022, 0.4546, 0.2739], ["O", "4a", 0.236, 0.2118, 0.5693], ["O", "4a", 0.4243, 0.1851, 0.8661]], "relaxed_in": "r²SCAN", "starting_structure": "a calculated one from the Materials Project"}, "ground_state": {"method": "r²SCAN", "program": "dft", "energy_above_hull_meV_per_atom": 0, "magnetic_order": "none"}, "notes_on_the_results": {"notes": ["The longitudinal e is largest in size along (x, y, z) = (0.99, 0.00, 0.14), at −0.34 C/m². Of that, 0.00 comes from the electrons with the atoms held, and −0.34 from the atoms' shifts, to which the vibration at 89 cm⁻¹ (67% Rb, 17% Mo and 15% O, by kinetic energy) gives −0.24.", "A plate's most nearly longitudinal thickness vibration has a coupling k² of up to 6.1%, with the plate's normal along (x, y, z) = (0.98, 0.00, 0.22). Along it, the static permittivity with the cell held is 5.2, and the stiffness against stretching is 39 GPa. A shear thickness vibration's k² is up to 8.7%, with the normal along (x, y, z) = (0.73, 0.00, 0.68). Its motion is along (x, y, z) = (−0.68, 0.00, 0.73), with an e of 0.27 C/m² in size and a stiffness at zero field of 16.0 GPa. The static permittivity along that normal is 5.4.", "In a film that its substrate holds in the plane, the transverse coefficient e₃₁,f, which is the charge on its faces for a stretch in the plane, is up to 0.33 C/m² in size, with the film's normal along (x, y, z) = (0.36, 0.00, 0.93). With that normal, e₃₁,f is −0.33 C/m² for a stretch along (x, y, z) = (0.93, 0.00, −0.36), against −0.19 for one across that. Of the −0.33, +0.09 comes from the electrons with the atoms held, and −0.42 from the atoms' shifts. The harvesting figure e₃₁,f²/ε is up to 2.1 GPa, with the normal along (x, y, z) = (0.35, 0.00, 0.94), where the film's relative permittivity is 5.6.", "In size, the largest longitudinal d is 11.6 pC/N, along (x, y, z) = (0.15, 0.00, 0.99). The largest voltage coefficient g of a plate with electrodes on its faces, which is d over the free crystal's permittivity, both along its normal, is 224 mV m/N, along (x, y, z) = (0.14, 0.00, 0.99). The largest shear coefficient of any cut is 21.7 pC/N in size, with the field along (x, y, z) = (−0.72, 0.00, 0.69), and the shear in the plane normal to the field. The hydrostatic coefficient, which is the polarisation that an equal pressure on all sides gives, is 3.3 pC/N in size."]}, "run_times": {"this_property": ["r²SCAN DFPT Γ-point phonons, permittivity and Born charges with their ground state (14 atoms, 32 k-points, further k-points of its own for the field's response): 32 s on 16 vCPUs (AMD EPYC).", "r²SCAN single point with Berry-phase polarisation, 5 runs (14 atoms, 5×5×5 k-mesh): 15 to 25 s each on 4 vCPUs (AMD EPYC), summing to 88 s.", "r²SCAN single point with Berry-phase polarisation, 4 runs (14 atoms, 5×5×5 k-mesh): 11 to 16 s each on 16 vCPUs (AMD EPYC), summing to 54 s.", "Together these used 29 vCPU-minutes."]}}